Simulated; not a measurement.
{"formula": "Y2Be2GeO7", "space_group": "P-42_1m", "property": "large polarons", "method": {"name": "r²SCAN, by Fröhlich's model and Feynman's solution of it, from the band masses, the Born charges and the vibrations at Γ", "program": "dft", "known_error": "In our tests on six simple semiconductors and halides, the electrons' coupling lay within 20% of the value that follows from measurements in five (listed by Devreese, arXiv:cond-mat/0004497) and was half of it in CuCl (whose measured phonon we took from memory), and holes, edges of d or f bands and compounds of Pb, Bi or Po weren't tested."}, "notes": ["Masses are in electron masses, at the polar phonons' energy from each band edge, and α is the Fröhlich coupling. The model leaves out short-range forces, which can trap a carrier whatever its α.", "The remaining notes are on the crystal's structure and ground state.", "The gap in r²SCAN is typically 20 to 30% too narrow, by our tests."], "structure": {"cell": {"a": 7.393, "c": 4.785}, "sites": [["Y", "4e", 0.1585, 0.6585, 0.4949], ["Be", "4e", 0.3648, 0.8648, 0.0479], ["Ge", "2a", 0, 0, 0], ["O", "2c", 0, 0.5, 0.8138], ["O", "4e", 0.3577, 0.8577, 0.7182], ["O", "8f", 0.0814, 0.1711, 0.7842]], "relaxed_in": "r²SCAN", "starting_structure": "a measured one from the Crystallography Open Database"}, "values": {"electron_frohlich_coupling": 2.13, "electron_polaron_binding_meV": 152, "electron_polaron_mass_m_e": 0.82, "hole_frohlich_coupling": null, "hole_polaron_binding_meV": null, "hole_polaron_mass_m_e": null, "mean_longitudinal_polar_phonon_meV": 69}, "ground_state": {"method": "r²SCAN", "program": "dft", "energy_above_hull_meV_per_atom": 0, "magnetic_order": "none"}, "notes_on_the_results": {"notes": ["ε∞ is 3.53 and ε₀ is 12.1, and 1/ε∞ − 1/ε₀, as a mean over directions, is 0.200. The longitudinal polar modes that screen most lie between 36 and 125 meV. One mean stands for them only roughly.", "Electrons, at Γ: the conductivity mass is 0.54, and α uses ⟨√m⟩² = 0.54. Summed over the polar modes, α is 2.13, and with a mean phonon of 69 meV the length √(ħ/2mω) is 10.0 Å. The polaron is bound by 152 meV, and its mass is 0.82.", "Holes, at Γ: the conductivity mass is 3.1, and α uses ⟨√m⟩² = 3.1, over 2 bands. Summed over the polar modes, α is 5.06, and with a mean phonon of 70 meV the length √(ħ/2mω) is 4.2 Å. The polaron is bound by 380 meV, and its mass is 28. With the band's anisotropy, the coupling is taken to add to the polaron's mass as α = 6.43 would in a round band. The bands' mixing, which is left out, would make the polaron heavier. By direction and band, the masses run from about 0.53 to 11 or more, so one mass stands for them only roughly. The polaron's mass is unsure, since at so strong a coupling it rises steeply with any error in α, and the carrier may trap itself. None of these numbers for the holes counts as a value, since in r²SCAN another valley at Z, or a flat stretch of the band, lies within 0.05 eV of their edge, and the model leaves that out."]}, "run_times": {"this_property": ["r²SCAN DFPT Γ-point phonons, permittivity and Born charges with their ground state (24 atoms, 45 k-points, further k-points of its own for the field's response): 47 s on 16 vCPUs (Intel Xeon).", "r²SCAN single point with band energies (24 atoms, 45 k-points, bands at 49 k-points): 8 s on 16 vCPUs (Intel Xeon).", "r²SCAN single point with band energies, 3 runs (24 atoms, 45 k-points): from 12 s to 14 s (both of those: bands at 10 k-points) on 4 vCPUs (Intel Xeon), summing to 39 s.", "Together these used 17 vCPU-minutes."]}}